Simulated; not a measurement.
{"formula": "CsBr", "space_group": "Pm-3m", "property": "the optical frequencies, with the atoms that move in each", "method": {"name": "lattice dynamics at Γ, starting from the crystal as relaxed in SCAN", "program": "VASP 6.6.1", "run_in": "SCAN", "as_run": ["VASP calculated the vibrations at Γ from displacements in SCAN, for the relaxed crystal."], "in_general": "The harmonic frequencies at the zone centre of the primitive cell are calculated in the ground state's own method and magnetic order, for a metal or an insulator. They leave out the longitudinal shift, anharmonicity and the rest of the zone, so they can't show that a crystal is stable. Against 15 or more crystals' measurements, r²SCAN's and HSE06's highest frequency was typically 2 or 3% off, more if soft. Our DFT code gives the force constants, or VASP the forces on displaced atoms, from which our own scripts take them. The scripts impose the crystal's symmetry and the acoustic sum rule, and find the modes."}, "notes": ["VASP calculated the vibrations at Γ from displacements in SCAN, for the relaxed crystal."], "structure": {"cell": {"a": 4.302}, "sites": [["Cs", "1a", 0, 0, 0], ["Br", "1b", 0.5, 0.5, 0.5]], "relaxed_in": "SCAN", "starting_structure": "a measured one from the Crystallography Open Database"}, "values": {"lowest_optical_vibration_at_Γ_in_cm⁻¹": 72, "highest_vibration_at_Γ_without_the_longitudinal_shift_in_cm⁻¹": 72}, "notes_on_the_results": {"notes": ["Optical vibrations at Γ in cm⁻¹: 72 (×3). Its kinetic energy is 62% Br and 38% Cs. In a polar crystal these are the transverse frequencies.", "Each element's frequency in cm⁻¹, if one of its atoms moved in every primitive cell, all in step, with the other atoms held, as a root mean square over sites and directions: Cs 44 and Br 57. The root mean square of all the frequencies at Γ, with the three acoustic ones as zero, is 51 cm⁻¹."]}, "run_times": {"this_calculation": ["VASP, SCAN forces in one displaced cell for Γ phonons, 2 runs (2 atoms, 108 k-points): 22 to 28 s each on 16 vCPUs."]}}